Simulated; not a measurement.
{"material": "amorphous Zr₂₁Si₁₀Te₆₉ oxide", "nominal_atomic_percent": {"O": 66.67, "Si": 3.33, "Te": 23.0, "Zr": 7.0}, "how_its_cells_were_made": "The learned potential PET-MAD-S 1.6 cooled 6 melts of about 100 atoms (starting temperature 2800 to 3200 K) at 61 to 70 K/ps, with its pressure corrected to DFT's, to 45% of their starting temperature, and then to 300 K in a few ps. VASP, in r²SCAN+rVV10 without spin, then relaxed each glass's atoms and volume at 0 K. Springs kept the hot anions from pairing. So fast a quench leaves more disorder than a real glass has, and the composition may really crystallise or unmix.", "cell": "Number 2 of 6. One cell's values scatter about the glass's.", "atoms_in_the_cell": {"O": 68, "Si": 4, "Te": 23, "Zr": 7}, "structure": {"method": "A learned potential's quench, last relaxed in r²SCAN+rVV10 by our DFT code.", "cubic_cell_side_angstrom": 11.742, "positions_angstrom": {"O": [[2.17, 5.02, 7.0], [6.2, 2.66, 0.82], [6.65, 7.12, 10.89], [10.85, 8.95, 6.6], [10.6, 3.86, 9.61], [1.74, 9.46, 6.29], [3.51, 1.55, 1.65], [0.44, 5.44, 3.02], [7.07, 9.53, 11.54], [11.35, 5.26, 5.51], [7.49, 0.7, 8.1], [9.73, 10.66, 8.93], [0.94, 2.0, 10.57], [7.04, 5.23, 6.02], [3.23, 11.59, 5.58], [11.7, 4.44, 0.27], [11.4, 10.97, 10.99], [8.63, 11.41, 0.96], [7.48, 1.55, 3.07], [2.47, 6.65, 1.07], [1.55, 9.3, 0.52], [5.72, 1.91, 10.07], [10.7, 9.93, 1.74], [9.69, 5.38, 1.78], [6.38, 4.52, 10.7], [5.91, 11.59, 1.07], [6.33, 2.76, 5.77], [0.17, 7.25, 11.63], [5.06, 11.68, 3.69], [1.47, 4.77, 10.01], [2.48, 8.52, 9.69], [1.13, 2.9, 2.58], [4.37, 6.14, 10.26], [5.13, 9.02, 9.77], [10.43, 2.24, 1.23], [8.26, 2.9, 9.07], [6.52, 5.92, 8.5], [8.28, 9.95, 6.69], [9.82, 1.18, 10.67], [7.49, 6.64, 1.93], [3.96, 4.32, 8.52], [0.27, 11.41, 6.18], [4.01, 6.46, 3.37], [10.92, 8.0, 9.48], [7.17, 7.46, 4.6], [4.97, 8.95, 3.21], [8.76, 7.0, 7.17], [4.79, 2.65, 3.86], [5.61, 9.51, 5.73], [7.67, 8.74, 9.05], [0.75, 10.46, 8.83], [11.67, 9.54, 4.21], [10.1, 0.38, 3.19], [9.79, 3.18, 3.79], [0.9, 0.36, 1.52], [6.59, 0.06, 5.65], [11.41, 5.8, 8.15], [0.37, 3.07, 7.06], [3.69, 10.17, 7.95], [9.72, 7.74, 3.0], [2.46, 8.79, 2.9], [9.33, 5.9, 10.98], [1.78, 6.98, 4.87], [4.06, 7.47, 7.88], [6.63, 4.71, 3.48], [4.93, 1.18, 7.53], [4.48, 4.79, 1.19], [3.22, 2.73, 5.96]], "Si": [[6.63, 8.63, 10.25], [0.19, 9.82, 5.82], [5.97, 5.94, 10.0], [3.81, 8.83, 8.81]], "Te": [[3.45, 8.12, 4.33], [8.08, 6.07, 3.74], [6.93, 6.95, 6.85], [2.41, 3.19, 7.58], [1.99, 1.22, 2.73], [11.11, 0.1, 9.27], [9.94, 9.6, 3.39], [4.35, 6.59, 1.44], [1.33, 5.19, 4.64], [5.04, 3.31, 11.28], [6.42, 2.27, 8.27], [2.99, 6.0, 8.76], [9.24, 3.03, 10.63], [1.53, 3.48, 11.44], [1.07, 7.91, 1.65], [6.19, 10.12, 4.06], [10.76, 4.39, 7.14], [8.98, 1.52, 4.19], [9.15, 6.93, 0.89], [7.22, 11.44, 11.52], [6.69, 10.75, 7.25], [2.18, 11.2, 7.12], [5.51, 4.23, 4.96]], "Zr": [[4.72, 1.2, 5.51], [11.23, 5.88, 10.22], [5.55, 1.46, 2.32], [11.0, 3.86, 2.22], [9.55, 8.77, 8.06], [10.64, 0.29, 0.97], [0.68, 9.1, 10.41]]}}, "density": {"method": "The volume that VASP's r²SCAN+rVV10 gave after the learned potential's quench.", "known_error": "It was 4% from the measured density (root mean square) in 45 oxide glasses and dense films.", "g_per_cm3": 4.9}, "thermal_conductivity": {"method": "Calculated by the harmonic theory of Allen and Feldman, in r²SCAN+rVV10 without spin, by our plane-wave PAW DFT code. That relaxed the cell's atoms again at its volume, to 0.003 eV/Å, and found its force constants by perturbation theory, at 500 eV and Γ. They were interpolated to 4×4×4 wavevectors, with the long-ranged forces of the Born charges. A mode's diffusivity sums its couplings to the others by the heat flux, and we gave that sum's delta function a Gaussian's standard deviation of 0.99 meV, which is four spacings of the lower half of the modes. The modes have Bose–Einstein statistics, and the structure is frozen at every temperature. Anharmonicity, the long free paths of sound waves, any electrons' heat and a film's interfaces are left out.", "known_error": "It usually reads low, and it failed its check on films. For about 55 bulk oxide glasses at room temperature, it gave a median 0.8 of the measured value, and 0.65 to 1.1 for eight in ten. About a quarter of those were measured as diffusivities, which we multiplied by our own heat capacities. For 19 oxide and nitride films the median was 0.8 too, but that range was 0.5 to 1.6, and it predicted the changes between one laboratory's films no better than assuming none. In–Zn and In–Ga–Zn oxides read 0.45 to 0.75, and no oxide of Hf or Zr could be checked. Other temperatures are nearly unchecked, and the cold values can be much lower still, as Si₃N₄'s was at 100 K.", "at_300_k_w_per_m_k": 0.494, "along_x_y_and_z_at_300_k_w_per_m_k": [0.479, 0.501, 0.501], "by_temperature_w_per_m_k": {"100 K": 0.283, "150 K": 0.366, "200 K": 0.424, "250 K": 0.464, "300 K": 0.494, "400 K": 0.531, "500 K": 0.553, "600 K": 0.566}}, "dielectric_response": {"method": "Perturbation theory in r²SCAN+rVV10 by our DFT code, on a shifted 2×2×2 mesh, with the ions' part from the harmonic modes at Γ. One soft mode can dominate that part in a cell.", "known_error": "These weren't themselves checked against measurements. In 356 oxide cells both constants were a median 2% above those of a method in VASP, whose static constant erred by about 25% against measured oxides. That one was 1.6 to 1.8 times too high for five of nine films with much La or Zr, and only 0.4 to 0.6 of the four highest measured constants, those of Nb₂O₅, SrTa₂O₆, LaLuO₃ and a bismuth borate.", "electronic_dielectric_constant": 3.97, "static_dielectric_constant": 15.1, "mean_born_charges_e": {"O": -2.13, "Si": 3.63, "Te": 4.0, "Zr": 5.44}}, "run_times": ["r²SCAN+rVV10 relaxation, perturbation theory with a field and Allen–Feldman sums in our DFT code (102 atoms): 907 s on 16 vCPUs (AMD EPYC)."]}